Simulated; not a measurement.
{"step": "Ti(CH3CH(CH2)CH3)(N(CH3)2)2Cl* + H* → Ti(N(CH3)2)2Cl* + CH3CH(CH3)CH3*", "abbreviations": {"CH3CH(CH2)CH3": "isobutyl, C4H9"}, "face": "Al₃Ti(110)", "about": "Part of a network of reactions for the thermal atomic layer deposition of Al3Ti on itself. The slab was cut from the crystal at rev-vdW-DF2's lattice (a = 3.833, c = 8.610 Å), and is 8.1 Å thick, with its lowest 57% of atoms held and Al outermost. In rev-vdW-DF2 it had the lowest surface energy of 23 endings of 9 low-index faces that aren't polar, each in its smallest cell, at chemical potentials midway between those of the film's equilibria with its two neighbouring solids. In rev-vdW-DF2's tests of this slab with Cl, CO and an adatom, a finer k-mesh than the energies' moved an energy of adsorption by up to 0.03 eV (1.9%), a wider cell (where the site was the same) by 0.007 eV (0.5%), and more held layers by 0.07 eV (4.5%), where the percentages are of those energies' mean size.", "method": "Plane-wave PAW DFT in our DFT code. rev-vdW-DF2 made the structures and vibrations, from starts that learned potentials proposed, and r²SCAN+rVV10, optB88-vdW and RPBE are single points on those structures. optB88-vdW is close kin to rev-vdW-DF2, so their agreement shows little, and RPBE has no dispersion, so it binds large fragments too weakly. A star marks what is adsorbed. Each fragment is alone in its cell on a clean face, where a film that grows is crowded and rough. Energies are electronic, with no zero-point energy unless they say so. The slab is Al88Ti24, with its lowest 64 atoms held, in a cell of 1.87 nm² by 30 Å, with a dipole correction. Its k-mesh is 2×2 shifted for structures and 2×2 shifted for energies, which are extrapolated from a Gaussian smearing of 0.2 eV. Each energy had a search for lower electronic states. rev-vdW-DF2's also tested for a magnet, and the other methods have spin only where it found one. Wavenumbers are with the slab held still, so by the reduced mass the stretch of a bond to one of its atoms is too low, by up to about half where that atom is much the lighter. Reactants and products are each at their lowest found, and apart, from runs that aren't among those timed here. Atoms count as bonded within 1.22 times the sum of their covalent radii plus 0.1 Å, and hollows of different stacking aren't told apart.", "search": "The learned potential PET-MAD began 18 scans and 40 guesses with the bonds half made, and refined the lowest, which it also tried at 24 other places. Another learned potential climbed from 32 copies of the lowest tops. DFT tried 3 of the lowest paths, and a lower one may exist. Moves between sites and conformers are taken to be faster than the step. One calculator jumped between all these structures, which is the likely cause of any warning on its trajectory's energy.", "known_errors": ["Against 15 barriers of small molecules on Ru, Rh, Ir and NiAl, derived from measurements (three are those of functionals that match molecular beams, one of them RPBE), the mean absolute error was 0.41 eV (46% of the mean size) in rev-vdW-DF2, 0.50 (55%) in r²SCAN+rVV10, 0.35 (39%) in optB88-vdW and 0.16 (18%) in RPBE. On average rev-vdW-DF2 put the 7 from the gas 0.56 eV (77%) too low, the 5 splittings on the surface 0.29 eV (31%) too low and the 3 recombinations 0.28 eV (22%) too high. In rev-vdW-DF2, 29 differences between them of over 0.2 eV (0.87 on average) were 58% off, and 86% had the right sign. So rev-vdW-DF2 missed our pass mark (0.2 eV and 25%, with differences under 50% off and 85% right in sign). RPBE met it. Trends between faces are barely tested. No measured case had a halogen, a precursor or a large ligand, or was on Mo or a silicide.", "In all 26 whole reactions that were checked against tabulated enthalpies (of metal halides, carbonyls and RuO₄), all four methods put the way from the gaseous precursor to the film too far uphill, by a mean 1.6 to 1.9 eV a molecule (47% to 57% of the mean size). Their spread doesn't show this error, and how it's shared among the steps is unknown.", "A random 162 steps were searched again on PET-MAD alone, about three times as hard and from another seed. In rev-vdW-DF2 its top was over 0.1 eV lower (about 14% of a typical barrier) in 24, and that much higher in 11. Only 10 of the lower ones were converged saddles that lead to the products, and those were at most 0.5 eV lower.", "As a test of the program alone, VASP made r²SCAN+rVV10 single points on the same structures for 1099 steps of smaller fragments without spin. Its barriers differed from our DFT code's by a mean 0.004 eV (0.6% of their mean size), and by at most 0.03."], "outcome": "The top is a saddle that was converged on DFT's forces, with a negative curvature along its mode. DFT relaxations from its two sides gave the structures before and after it. Those could stop at 0.05 eV/Å, so either may be a shelf and no true minimum.", "top_above_the_reactants_eV": {"rev-vdW-DF2": 0.42, "r²SCAN+rVV10": 0.42, "optB88-vdW": 0.39, "RPBE": 0.17, "range": "0.25 eV, 71% of their mean size (0.03 eV without RPBE)"}, "reaction_energy_eV": {"rev-vdW-DF2": -0.97, "r²SCAN+rVV10": -0.96, "optB88-vdW": -1.01, "RPBE": -1.76, "range": "0.80 eV, 68% of their mean size (0.05 eV without RPBE)", "signs": "agree"}, "rates": {"about": "By transition-state theory, at kT/h over the highest in free energy of the top and the two sides, with no tunnelling, diffusion or count of equivalent paths. Where two fragments meet, a constant is per site, and is to be multiplied by both coverages. The adsorbate's atoms vibrate harmonically on a rigid slab, with imaginary modes and those under 50 cm⁻¹ raised to that, which understates the entropy of what is loosely bound.", "°C": [200, 300, 400], "forward": {"rev-vdW-DF2_zero_point_change_to_the_top_eV": -0.02, "rev-vdW-DF2_prefactor_over_the_top_at_300_°C_per_s": "1.9e+13", "log10_rate_constant_per_s": {"rev-vdW-DF2": [9.0, 9.8, 10.3], "r²SCAN+rVV10": [8.9, 9.7, 10.3], "optB88-vdW": [9.2, 10.0, 10.5], "RPBE": [11.5, 11.9, 12.1], "range": [2.6, 2.2, 1.8], "range_without_RPBE": [0.3, 0.3, 0.2]}}, "backward": {"rev-vdW-DF2_zero_point_change_to_the_top_eV": -0.1, "rev-vdW-DF2_prefactor_over_the_top_at_300_°C_per_s": "1.1e+10", "log10_rate_constant_per_s": {"rev-vdW-DF2": [-3.7, -1.3, 0.3], "r²SCAN+rVV10": [-3.6, -1.2, 0.4], "optB88-vdW": [-3.8, -1.5, 0.2], "RPBE": [-9.4, -6.1, -3.7], "range": [5.8, 4.9, 4.1], "range_without_RPBE": [0.2, 0.3, 0.2]}}}, "in_rev-vdW-DF2": {"apart": {"Ti(CH3CH(CH2)CH3)(N(CH3)2)2Cl*": "Ti to 4 Al and 1 Ti; C to 1 Al; N to 1 Al (×2); Cl to 1 Al", "H*": "H to 2 Al and 1 Ti", "Ti(N(CH3)2)2Cl*": "Ti to 4 Al and 1 Ti; N to 1 Al (×2)", "CH3CH(CH3)CH3*": "no bond to the slab"}, "along_the_path": {"before": {"eV_against_the_top_on_the_structures_mesh": -0.31, "parting_Ti1–C2_Å": 2.16, "forming_C2–H34_Å": 2.32, "bonded": "Ti to 3 Al and 1 Ti; N to 1 Al (×2); Cl to 1 Al; H to 1 Al"}, "top": {"eV_against_the_top_on_the_structures_mesh": 0.0, "parting_Ti1–C2_Å": 2.3, "forming_C2–H34_Å": 1.56, "bonded": "Ti to 4 Al and 1 Ti; N to 1 Al (×2); Cl to 1 Al; H to 1 Al"}, "after": {"eV_against_the_top_on_the_structures_mesh": -1.07, "parting_Ti1–C2_Å": 4.76, "forming_C2–H34_Å": 1.1, "bonded": "Ti to 4 Al and 1 Ti; N to 1 Al (×2); Cl to 1 Al"}}, "at_the_top": {"bonds_to_the_slab_Å": {"Ti1–Al(s)": [2.75, 2.91, 3.02, 3.25], "Ti1–Ti(s)": [3.03], "N19–Al(s)": [1.97], "N28–Al(s)": [1.98], "Cl33–Al(s)": [2.43], "H34–Al(s)": [1.98]}, "own_bonds_Å": {"Ti1–C2": 2.3, "C2–C5": 1.53, "C5–C7": 1.53, "C5–C11": 1.53, "Ti1–N19": 2.27, "C15–N19": 1.48, "N19–C20": 1.48, "Ti1–N28": 2.29, "C24–N28": 1.48, "N28–C29": 1.47, "Ti1–Cl33": 2.47, "Ti1–H34": 1.8}, "bader_charge_e": -1.56, "bader_charges_e": {"Ti1": 1.42, "C2": -0.25, "C5": 0.08, "C7": 0.03, "C11": 0.02, "C15": 0.29, "N19": -1.34, "C20": 0.29, "C24": 0.3, "N28": -1.34, "C29": 0.29, "Cl33": -0.77}, "work_function_eV": {"clean": 4.31, "with_it": 3.88}, "d_band_centre_of_the_bonded_atoms_when_clean_eV": 1.23, "largest_move_of_a_slab_atom_Å": 0.19, "wavenumbers_cm-1": "927i 41 51 64 77 89 108 121 133 144 158 173 191 197 208 213 226 235 242 252 260 263 278 284 296 306 323 334 376 404 433 439 448 486 492 497 589 798 845 888 890 898 923 938 978 1005 1007 1016 1062 1066 1085 1086 1117 1118 1122 1151 1177 1191 1195 1286 1308 1347 1364 1374 1380 1390 1405 1410 1413 1417 1430 1434 1435 1436 1440 1440 1448 1454 1455 1458 1611 2790 2866 2872 2880 2885 2920 2921 2923 2924 2926 2931 2932 2987 2992 2995 2996 3000 3014 3019 3029 3033", "structure_Å": "Ti1 0.00 0.00 1.73; C2 1.45 0.00 3.51; H3 1.14 0.94 3.97; H4 0.82 -0.80 3.92; C5 2.93 -0.28 3.82; H6 3.30 -1.05 3.11; C7 3.09 -0.84 5.24; H8 4.14 -1.06 5.46; H9 2.74 -0.11 5.98; H10 2.51 -1.76 5.38; C11 3.80 0.97 3.65; H12 4.86 0.73 3.85; H13 3.49 1.76 4.34; H14 3.76 1.36 2.62; C15 0.99 2.98 2.66; H16 1.04 2.88 3.76; H17 1.94 2.64 2.23; H18 0.89 4.06 2.43; N19 -0.15 2.23 2.10; C20 -1.35 2.77 2.77; H21 -2.28 2.43 2.29; H22 -1.33 3.88 2.75; H23 -1.38 2.46 3.83; C24 -1.09 -2.91 2.91; H25 -1.02 -2.56 3.96; H26 -0.94 -4.01 2.90; H27 -2.11 -2.71 2.55; N28 -0.07 -2.26 2.06; C29 1.22 -2.82 2.48; H30 2.06 -2.35 1.94; H31 1.26 -3.92 2.31; H32 1.38 -2.68 3.56; Cl33 -2.38 -0.12 2.39; H34 1.75 0.34 2.01; Ti(s) -0.30 -0.06 -1.29; Al(s) -2.68 -0.81 0.08; Al(s) 2.11 0.71 0.10; Al(s) -0.10 2.43 0.14; Al(s) -0.48 -2.53 0.15"}}, "notes": ["Whatever has over nine atoms other than H is in a wider cell than the rest. Each energy is taken against its own cell's clean slab."], "run_times": ["a search for a fragment's poses with the learned potential PET-MAD (145 atoms): 1,615 s on 16 vCPUs (AMD EPYC).", "a search for a step's saddles with the learned potential PET-MAD (146 atoms): 2,385 s on 16 vCPUs (AMD EPYC).", "rev-vdW-DF2 search for a saddle and its ends in our DFT code, with the learned potential PET-MAD choosing the steps (146 atoms): 2,882 s on 16 vCPUs (Intel Xeon).", "rev-vdW-DF2 relaxation of a slab in our DFT code (112 atoms): 39 s on 16 vCPUs (AMD EPYC).", "rev-vdW-DF2 single point on a slab in our DFT code, with a search for lower electronic states, 3 runs (112 to 146 atoms): 28 to 394 s each on 16 vCPUs (AMD EPYC).", "r²SCAN+rVV10 single point on a slab in our DFT code, with a search for lower electronic states, 2 runs (112 to 146 atoms): 76 to 279 s each on 16 vCPUs (AMD EPYC, Intel Xeon).", "optB88-vdW single point on a slab in our DFT code, with a search for lower electronic states, 2 runs (112 to 146 atoms): 32 to 80 s each on 16 vCPUs (AMD EPYC).", "RPBE single point on a slab in our DFT code, with a search for lower electronic states, 2 runs (112 to 146 atoms): 31 to 111 s each on 16 vCPUs (AMD EPYC, Intel Xeon).", "searches for saddles and their ends with a learned potential, and not DFT (146 atoms): 25 s on one shared H100.", "rev-vdW-DF2 force constants of an adsorbate by finite differences in our DFT code, 6 runs (146 atoms): 786 to 3,163 s each on 16 vCPUs (AMD EPYC, Intel Xeon)."]}